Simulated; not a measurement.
{"formula": "Ca3Y2UN6", "space_group": "C2/m", "property": "orbital make-up of the electronic states", "method": {"name": "r²SCAN, with Löwdin's projections of the states", "program": "our DFT code", "known_error": "In our tests on 61 crystals, our DFT code and VASP agreed within 0.05 eV on a centre and 1 point on a share nine times in ten, but another choice of orbitals often changes a share by 10 to 60% of itself, and typically moves a centre by 0.1 eV, or by 0.3 for an early metal's d and 0.7 for a metal's p."}, "notes": ["Our DFT code projects the states on free atoms' orbitals, made orthogonal by Löwdin's method, and our own script averages over energy, so counts and shares are approximate.", "A shell's centre is the mean energy of the middle 80% of its filled states, over all its element's atoms, and its marks are the means around their 10% and 90% points. Its count includes its share of the bonds, so a formally empty shell has one too.", "What a shell has below the lowest energy that is counted, as in the 2s bands of N, O and F, is left out, so its count can be short.", "Energies are from the valence-band top, and states are counted down to −12 eV. A shell may have gaps between its marks, so its centre is a mean and needn't be a level. Weight in a distant band can pull a mark far out, and the centre too.", "In reality the 5f states of U are much changed by spin–orbit coupling and by correlation, which are left out, so their figures are only a rough guide.", "The shares of the highest filled and the lowest empty state are means over any states that are degenerate with them. Those within 0.3 eV can differ, since a flatter band nearby can outweigh that state.", "The rest of the states lies in shells that aren't named, such as most elements' outer s, or in no orbital, as between the atoms. Most metals' empty p shells aren't projected on, so their neighbours' counts and shares take in part of that weight.", "The empty d shell of Ca is projected on for the shares, and not for the counts.", "The d shells of Ca, Y and U are wide enough to take in part of the neighbours' states, so their weight in the filled states can be too high.", "The remaining notes are on the crystal's structure and ground state.", "In our tests against measurement, r²SCAN bound U₂N₃ too strongly, by 0.12 to 0.15 eV per atom, though it had UN's formation energy right.", "The gap in r²SCAN is typically 20 to 30% too narrow, by our tests.", "With spin–orbit coupling a gap in r²SCAN is usually too narrow, so it needn't be nearer the real one than the gap without."], "structure": {"cell": {"a": 6.002, "b": 10.398, "c": 6.023, "beta": 109.46}, "sites": [["Ca", "2a", 0, 0, 0], ["Ca", "4g", 0, 0.3332, 0], ["Y", "4h", 0, 0.1667, 0.5], ["U", "2d", 0, 0.5, 0.5], ["N", "4i", 0.2646, 0, 0.7155], ["N", "8j", 0.2284, 0.3451, 0.721]], "relaxed_in": "r²SCAN", "starting_structure": "a calculated one from the Alexandria database"}, "values": {"filled_shells": {"Y 4d": {"electrons_per_atom": 1.5, "centre_eV": -1.66, "lower_mark_eV": -6.9, "upper_mark_eV": -0.5}, "U 6d": {"electrons_per_atom": 2.0, "centre_eV": -2.26, "lower_mark_eV": -3.1, "upper_mark_eV": -1.4}, "U 5f": {"electrons_per_atom": 2.6, "centre_eV": -0.95, "lower_mark_eV": -3.1, "upper_mark_eV": -0.2}, "N 2p": {"electrons_per_atom": 4.3, "centre_eV": -1.28, "lower_mark_eV": -2.6, "upper_mark_eV": -0.3}}, "shares_within_0.3_eV_of_the_valence_band_top_percent": {"N 2p": 72, "U 5f": 9, "Ca 3d": 9, "Y 4d": 3, "the rest": 6}, "shares_within_0.3_eV_of_the_conduction_band_bottom_percent": {"U 5f": 86, "Y 4d": 6, "Ca 3d": 5, "N 2p": 1, "the rest": 1}, "shares_of_the_highest_filled_state_percent": {"N 2p": 79, "Ca 3d": 10, "U 5f": 6, "the rest": 5}, "shares_of_the_lowest_empty_state_percent": {"U 5f": 73, "Ca 3d": 13, "Y 4d": 11, "N 2p": 2, "U 6d": 1, "the rest": 1}}, "ground_state": {"method": "r²SCAN", "program": "our DFT code", "energy_above_hull_meV_per_atom": 0, "magnetic_order": "none"}, "run_times": {"this_property": ["Our DFT code, r²SCAN single point with density of states, 2 runs (12 atoms, 5×5×5 k-mesh, 1,210-point k-mesh for the density of states): 16 to 34 s each on 16 vCPUs.", "Of these, the runs added for the analysis of the shells (methods run: r²SCAN) used 9.1 vCPU-minutes.", "Of these, the runs added for the analysis of the band edges (methods run: r²SCAN) used 4.3 vCPU-minutes.", "A calculation may also rest on runs that weren't added for it."]}}